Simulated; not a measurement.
{"formula": "Ba6TeSe3S2", "space_group": "C2/m", "property": "relaxed structure and formation energy", "method": {"name": "r²SCAN+rVV10", "program": "dft", "known_error": "On compounds with a large volume per atom in our tests, it missed measured formation enthalpies by 0.06 eV per atom and volumes by 1.7% on average. Its competing phases and elements may have used any of our builds. Put on one zero, their energies agreed within 0.13 meV per atom in nine of ten, but about one magnetic run in fifty ended in another state."}, "notes": ["A learned potential took the relaxation's first steps, and DFT finished it. No distortion of lower symmetry was looked for, except any that an order of spins or orbitals brings, so the crystal may be unstable against one.", "The values with spin–orbit coupling rest on a further run, with no atom moved. All the others leave it out.", "The hull is built from a list of measured and predicted phases of these elements, in the same method. Most of those were relaxed by a learned potential and then loosely by DFT, which in a few left the potential's cell as it was.", "A label such as Ba1 counts that element's sites, in the structure's order.", "Our list of phases has no other structure of this formula, so none was compared.", "The gap in r²SCAN+rVV10 is typically 20 to 30% too narrow, by our tests.", "With spin–orbit coupling a gap in r²SCAN+rVV10 is usually too narrow, so it needn't be nearer the real one than the gap without."], "values": {"formation_energy_eV_per_atom": -2.341, "energy_above_hull_meV_per_atom": 25, "cohesive_energy_eV_per_atom": 4.85, "band_gap_eV": 2.07, "gap_is_direct": false, "least_direct_gap_eV": 2.12, "density_g_per_cm3": 4.8, "volume_Å3_per_atom": 36.1, "magnetic_order": "none", "formation_energy_with_spin_orbit_eV_per_atom": -2.34, "band_gap_with_spin_orbit_eV": 1.89, "least_direct_gap_with_spin_orbit_eV": 1.94, "dimensions_of_bonding": 3, "is_polar": false, "nearest_neighbours_Å": {"Ba–S": 3.22, "Ba–Se": 3.23, "Ba–Te": 3.39}, "neighbours": {"Ba1": "3 S (1 at 3.22 and 2 at 3.25 Å) and 3 Se (2 at 3.34 and 1 at 3.35 Å) [BaS₃Se₃ octahedron]", "Ba2": "3 Se (1 at 3.24 and 2 at 3.36 Å), 2 S at 3.28 Å and 1 Te at 3.40 Å [BaSe₃S₂Te octahedron]", "Ba3": "3 Se (2 at 3.23 and 1 at 3.33 Å), 1 S at 3.28 Å and 2 Te at 3.39 Å [BaSe₃STe₂ octahedron]", "Te": "6 Ba (4 at 3.39 and 2 at 3.40 Å)", "Se1": "6 Ba (4 at 3.23 and 2 at 3.35 Å)", "Se2": "6 Ba at 3.24 to 3.36 Å", "S": "6 Ba (1 at 3.22, 2 at 3.25 and 3 at 3.28 Å)"}, "lowest_mixture_of_other_formulas": [{"formula": "BaSe", "space_group": "Fm-3m", "share_of_atoms": 0.5, "formation_energy_eV_per_atom": -2.395, "structure_is_from": "the Materials Project"}, {"formula": "BaS", "space_group": "Fm-3m", "share_of_atoms": 0.333, "formation_energy_eV_per_atom": -2.448, "structure_is_from": "the Materials Project"}, {"formula": "BaTe", "space_group": "Fm-3m", "share_of_atoms": 0.167, "formation_energy_eV_per_atom": -2.114, "structure_is_from": "the Materials Project"}], "energy_above_that_mixture_meV_per_atom": 25}, "structure": {"cell": {"a": 20.36, "b": 4.671, "c": 9.36, "beta": 103.25}, "sites": [["Ba", "4i", 0.1692, 0, 0.5786], ["Ba", "4i", 0.1714, 0, 0.0923], ["Ba", "4i", 0.4971, 0, 0.7367], ["Te", "2a", 0, 0, 0], ["Se", "2c", 0, 0, 0.5], ["Se", "4i", 0.3349, 0, 0.169], ["S", "4i", 0.3315, 0, 0.6632]], "relaxed_in": "r²SCAN+rVV10", "before_relaxation": {"source": "a calculated one from the Alexandria database", "space_group": "C2/m", "cell": {"a": 20.596, "b": 4.719, "c": 9.471, "beta": 103.23}, "sites": [["Ba", "4i", 0.1696, 0, 0.5784], ["Ba", "4i", 0.1714, 0, 0.0922], ["Ba", "4i", 0.4972, 0, 0.7369], ["Te", "2a", 0, 0, 0], ["Se", "2c", 0, 0, 0.5], ["Se", "4i", 0.3346, 0, 0.1693], ["S", "4i", 0.3315, 0, 0.6633]]}}, "notes_on_the_results": {"notes": ["Through its 3 Se and 3 S, Ba1 shares edges with 12 Ba, and corners with 6 Ba (Ba–S/Se–Ba 176 to 180°). Through its 1 Te, 3 Se and 2 S, Ba2 shares edges with 12 Ba, and corners with 6 Ba (Ba–S/Se/Te–Ba 176 to 180°). Through its 2 Te, 3 Se and 1 S, Ba3 shares edges with 12 Ba, and corners with 6 Ba (Ba–Se/S/Te–Ba 178 to 180°).", "The formation energy is relative to bcc Ba, trigonal Te, trigonal Se and orthorhombic S₈.", "No moments survive from a start with parallel spins.", "The band gap is indirect, from Γ to the zone-boundary point k = (1, 0, 0). The least direct gap lies at the zone-boundary point k = (1, 0, 0). Here k is in the reciprocal axes of the conventional cell."]}, "run_times": {"relaxation_and_ground_state": ["The learned potential PET-MAD, first guess at the structure, which DFT may not use (12 atoms): 9 s on 4 vCPUs (AMD EPYC).", "r²SCAN+rVV10 single point, 2 runs (12 atoms): 8 s (15 k-points) and 30 s (25 k-points, spin-polarised) on 4 vCPUs (AMD EPYC).", "r²SCAN+rVV10 relaxation, 2 runs (12 atoms): 12 s (25 k-points, 5 steps) and 13 s (96 k-points, 2 steps) on 16 vCPUs (AMD EPYC).", "r²SCAN+rVV10 single point with band energies, 2 runs (12 atoms, 25 k-points): 9 s (bands at 33 k-points) and 15 s (bands at 62 k-points) on 16 vCPUs (AMD EPYC).", "r²SCAN+rVV10 single point with band energies (12 atoms, 25 k-points, bands at 10 k-points): 15 s on 4 vCPUs (AMD EPYC).", "r²SCAN+rVV10+SOC single point with band energies, 2 runs (12 atoms, 15 k-points): 13 s (bands at 11 k-points) and 25 s (with a search for the band edges over many further k-points) on 16 vCPUs (AMD EPYC).", "Together these used 27 vCPU-minutes."]}}